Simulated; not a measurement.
{"fragment": "P2", "formula": "P2", "face": "MnP-type RhSi(011)", "about": "Part of a survey of atoms and small clusters of C, B, Si and P, some with N or O, which a precursor or co-reactant might leave in the thermal atomic layer deposition of RhSi on itself. The slab was cut from the crystal at rev-vdW-DF2's lattice (a = 5.570, b = 3.107, c = 6.393 Å), and is 7.0 Å thick, with its lowest 50% of atoms held and Si outermost. In rev-vdW-DF2 it had the lowest surface energy of 38 endings of 9 low-index faces that aren't polar, each in its smallest cell, at chemical potentials midway between those of the film's equilibria with its two neighbouring solids. In rev-vdW-DF2's tests of this slab with Cl, CO and an adatom, a finer k-mesh than the energies' moved an energy of adsorption by up to 0.02 eV (1.2%), and more held layers by 0.05 eV (3.8%), where the percentages are of those energies' mean size. The film is taken to be this form of the crystal, though it may grow in another, or be amorphous.", "method": "Plane-wave PAW DFT. rev-vdW-DF2 made the structures and vibrations, from starts that learned potentials proposed, and r²SCAN+rVV10, optB88-vdW and RPBE are single points on those structures. optB88-vdW is close kin to rev-vdW-DF2, so their agreement shows little, and RPBE has no dispersion, so it binds large fragments too weakly. A star marks what is adsorbed. Each fragment is alone in its cell on a clean face, where a film that grows is crowded and rough. Energies are electronic, with no zero-point energy unless they say so. The slab is Rh48Si48, with its lowest 48 atoms held, in a cell of 1.58 nm² by 22.5 Å, with a dipole correction. Its k-mesh is 2×2 shifted for structures and 2×2 shifted for energies, which are extrapolated from a Gaussian smearing of 0.2 eV. Each energy had a search for lower electronic states. rev-vdW-DF2's also tested for a magnet, and the other methods have spin only where it found one. Free molecules and solids were relaxed in rev-vdW-DF2 too, in cells and meshes of their own, and each method has one cutoff for them and the slab. Atoms count as bonded within 1.22 times the sum of their covalent radii plus 0.1 Å, and hollows of different stacking aren't told apart. Wavenumbers are with the slab held still, so by the reduced mass the stretch of a bond to one of its atoms is too low, by up to about half where that atom is much the lighter.", "search": "The learned potential PET-MAD relaxed 40 starts, which were made by docking it at random sites. It then tried 16 changes to the lowest. Another learned potential relaxed 48 more starts. DFT relaxed 5 of the proposed structures.", "known_errors": ["Against 9 binding energies of H, O and small molecules on Ru, Rh and Ir, derived from measurements, the mean absolute error was 0.33 eV (29% of the mean size) in rev-vdW-DF2, 0.49 (43%) in r²SCAN+rVV10, 0.33 (29%) in optB88-vdW and 0.29 (25%) in RPBE. In rev-vdW-DF2, all of them were too strong. RPBE's error is mostly that of NH₃ and two alkanes, which it binds too weakly or not at all. In rev-vdW-DF2, 7 differences between them of over 0.2 eV (0.61 on average) were 25% off, and 100% had the right sign. So rev-vdW-DF2 missed our pass mark (0.2 eV and 25%, with differences under 50% off and 85% right in sign). Trends between faces are barely tested. No measured case had a halogen, a precursor or a large ligand, or was on Mo or a compound.", "No measured case had B, Si, P, a bare cluster or a C–C scission, and the error in an energy of formation grows with each atom.", "A random 75 early fragments were searched again, about three times as hard and from another seed. In rev-vdW-DF2 that found a state over 0.1 eV lower (3% of a mean formation energy) in 6 of them, by at most 0.8 eV. The larger ones among them had had about 50 to 65 starts on PET-MAD, where later ones have 112."], "formation_energy_eV": {"reaction": "2 PH3(g) → P2* + 3 H2(g)", "rev-vdW-DF2": -1.63, "r²SCAN+rVV10": -1.56, "optB88-vdW": -1.52, "RPBE": -0.88, "range": "0.75 eV, 54% of their mean size (0.11 eV without RPBE)", "signs": "agree"}, "formation_energy_per_atom_eV": {"rev-vdW-DF2": -0.82, "r²SCAN+rVV10": -0.78, "optB88-vdW": -0.76, "RPBE": -0.44}, "in_rev-vdW-DF2": {"bonded": "P to 2 Rh and 1 Si (×2)", "bonds_to_the_slab_Å": {"P1–Si(s)": [2.23], "P1–Rh(s)": [2.46, 2.6], "P2–Rh(s)": [2.42, 2.49], "P2–Si(s)": [2.42]}, "own_bonds_Å": {"P1–P2": 2.25}, "bader_charge_e": -0.65, "bader_charges_e": {"P1": -0.45, "P2": -0.2}, "work_function_eV": {"clean": 4.84, "with_it": 4.91}, "d_band_centre_of_the_bonded_atoms_when_clean_eV": -2.07, "largest_move_of_a_slab_atom_Å": 0.34, "wavenumbers_cm-1": "150 182 235 275 309 366", "poses_and_their_eV_above_it_on_the_structures_mesh": [["P to 2 Rh and 1 Si (×2)", 0.0], ["P to 1 Rh and 1 Si (×2)", 0.24], ["P to 2 Rh and 1 Si; P to 1 Rh and 1 Si", 0.25], ["P to 3 Rh and 1 Si; P to 2 Rh and 2 Si", 0.35]], "structure_Å": "P1 0.00 0.00 1.35; P2 -0.45 -2.20 1.24; Rh(s) -0.73 -1.10 -0.89; Rh(s) 0.90 1.37 -0.49; Si(s) -1.58 1.16 0.27; Rh(s) 1.25 -3.04 -0.37; Si(s) -2.64 -2.30 0.22"}, "run_times": ["a search for a fragment's poses with the learned potential PET-MAD (98 atoms): 132 s on 16 vCPUs (AMD EPYC).", "relaxations with a learned potential, and not DFT (98 atoms): 7 s on one shared H100.", "rev-vdW-DF2 relaxation of a slab, 6 runs (96 to 98 atoms): 34 to 181 s each on 16 vCPUs (AMD EPYC, Intel Xeon).", "rev-vdW-DF2 single point on a slab, with a search for lower electronic states, 3 runs (96 to 98 atoms): 20 to 312 s each on 16 vCPUs (AMD EPYC, Intel Xeon).", "r²SCAN+rVV10 single point on a slab, with a search for lower electronic states, 2 runs (96 to 98 atoms): 98 to 132 s each on 16 vCPUs (AMD EPYC).", "optB88-vdW single point on a slab, with a search for lower electronic states, 2 runs (96 to 98 atoms): 34 to 43 s each on 16 vCPUs (AMD EPYC).", "RPBE single point on a slab, with a search for lower electronic states, 2 runs (96 to 98 atoms): 19 to 22 s each on 16 vCPUs (AMD EPYC).", "rev-vdW-DF2 force constants of an adsorbate by finite differences in the DFT code (98 atoms): 187 s on 16 vCPUs (AMD EPYC)."]}